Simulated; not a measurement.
{"title": "Te in place of Si, by its depth in Si(001)-2×1, calculated in a cell of four dimers", "sort": "surface segregation", "process": "epitaxy on Si from the vapour, or its doping, pretreatment or contamination", "equation": "Te (deep) + Si (shallow) → Te (shallow) + Si (deep)", "surface": "Si(001)-2×1, calculated in a cell of four dimers: rows of dimers, four to a cell. It is clean.", "series": [{"series": "surface segregation, as the dopant changes (crystal: Si; face: (001)-2×1 in a cell of four dimers; cover: none)", "what_changes": "the dopant", "here": "Te"}, {"series": "surface segregation, as the face changes (dopant: Te; crystal: Si; cover: none)", "what_changes": "the face", "here": "(001)-2×1 in a cell of four dimers"}], "method": {"slab": "The slab has 14 atomic layers, and was built at the bulk's r²SCAN+rVV10 lattice constants. Its lowest two layers are held, as is the underside's ending of H. The top's reconstruction and cover were chosen, and weren't tested against others. The dopant was relaxed from the lattice's sites, and from those with four neighbours in the lattice also with one bond stretched. No other form, such as an interstitial, was searched for. For this record DFT relaxed all but the 32 held atoms of the slab's 128 (Si₁₁₁H₁₆Te), in a periodic cell of 10.87 by 10.87 Å at 90° (1.18 nm²) that is 32.5 Å high.", "dft": "Plane-wave PAW DFT in our DFT code, with a cutoff of 510 eV (around which the plane waves fade out), a 2×2 mesh of k-points shifted from Γ by 0.5 and 0.5 of a step, Gaussian smearing of 0.02 eV and a dipole correction. Structures were converged on r²SCAN+rVV10's own forces, to 0.03 eV/Å unless a doubt says otherwise, by our optimiser, in which a learned potential only chooses the next point. Each energy is then a single point with a search for lower electronic states, magnetic ones included. The values in HSE06-D3(BJ), rev-vdW-DF2 and RPBE are such single points on r²SCAN+rVV10's structures, and not those methods' own minima or saddles. RPBE has no dispersion term, so can put a state that dispersion binds, as it does a large adsorbed molecule, far too high.", "search": "Each slab was relaxed by DFT from the built lattice, with no search for rebuilt forms, so a lower form may exist."}, "known_errors": ["This sort of step missed our check against measurements. Against 6 measured segregation enthalpies on Si(001) and Ge(001), r²SCAN+rVV10 was off by 0.29 eV on average (53% of their mean size), and too low in 4. On the same structures the error was 0.30 eV (53%) in HSE06-D3(BJ), 0.26 eV (47%) in rev-vdW-DF2, 0.28 eV (51%) in RPBE. Of 9 differences over 0.3 eV between those cases, r²SCAN+rVV10 had the right sign in 8, and was off by 0.39 eV (72%) on average. The references are all one laboratory's, from growth that may not have reached equilibrium, and no compound was checked.", "On our structures, mostly of non-metals, VASP's single points repeated 133 of r²SCAN+rVV10's barriers to 0.008 eV on average (1% of their mean size), and 159 reaction energies to 0.012 eV (1%). A finer k-mesh moved such values by under 0.01 eV on average (under 1%), and by 0.17 eV at most.", "Segregation energies can depend more on the k-mesh than that average, where the dopant gives a carrier. A dopant can also give its carrier to the surface's own states, and its energy then needn't have levelled off by the deep reference's layer.", "Energies are electronic ones, extrapolated to no smearing, with no zero-point, thermal or entropy terms and no spin–orbit coupling. They hold for this slab and coverage, and the slab's size wasn't varied for this case."], "doubts": ["Some of these results are doubtful; see the notes after them."], "values": [{"quantity": "segregation energy to the top atomic layer", "definition": "The neutral slab's energy with the Te atom there, less that with it in the ninth atomic layer, so it's negative where the shallower site is favoured. There is one Te atom to 118 Å² of the face, so neither state is the dilute bulk's.", "eV": {"r²SCAN+rVV10": -3.47, "HSE06-D3(BJ)": -3.54, "rev-vdW-DF2": -3.26, "RPBE": -3.34}, "agreement": "The slab's 3 methods with dispersion agree on the sign, and span 0.28 eV, or 8% of r²SCAN+rVV10's value. RPBE, without dispersion, has the same sign as r²SCAN+rVV10."}, {"quantity": "segregation energy to the second atomic layer", "definition": "As for the value before, at this site.", "eV": {"r²SCAN+rVV10": -1.46, "HSE06-D3(BJ)": -1.57, "rev-vdW-DF2": -1.24, "RPBE": -1.3}, "agreement": "The slab's 3 methods with dispersion agree on the sign, and span 0.33 eV, or 23% of r²SCAN+rVV10's value. RPBE, without dispersion, has the same sign as r²SCAN+rVV10."}, {"quantity": "segregation energy to the third atomic layer (between the dimer rows)", "definition": "As for the value before, at this site.", "eV": {"r²SCAN+rVV10": -0.69, "HSE06-D3(BJ)": -0.69, "rev-vdW-DF2": -0.64, "RPBE": -0.68}, "agreement": "The slab's 3 methods with dispersion agree on the sign, and span 0.05 eV, or 7% of r²SCAN+rVV10's value. RPBE, without dispersion, has the same sign as r²SCAN+rVV10."}, {"quantity": "segregation energy to the third atomic layer (under a dimer row)", "definition": "As for the value before, at this site.", "eV": {"r²SCAN+rVV10": -0.95, "HSE06-D3(BJ)": -1.01, "rev-vdW-DF2": -0.71, "RPBE": -0.78}, "agreement": "The slab's 3 methods with dispersion agree on the sign, and span 0.30 eV, or 32% of r²SCAN+rVV10's value. RPBE, without dispersion, has the same sign as r²SCAN+rVV10."}, {"quantity": "segregation energy to the fourth atomic layer (between the dimer rows)", "definition": "As for the value before, at this site.", "eV": {"r²SCAN+rVV10": -0.57, "HSE06-D3(BJ)": -0.56, "rev-vdW-DF2": -0.55, "RPBE": -0.58}, "agreement": "The slab's 3 methods with dispersion agree on the sign, and span 0.02 eV, or 4% of r²SCAN+rVV10's value. RPBE, without dispersion, has the same sign as r²SCAN+rVV10."}, {"quantity": "segregation energy to the fourth atomic layer (under a dimer row)", "definition": "As for the value before, at this site.", "eV": {"r²SCAN+rVV10": -1.59, "HSE06-D3(BJ)": -1.36, "rev-vdW-DF2": -1.29, "RPBE": -1.33}, "agreement": "The slab's 3 methods with dispersion agree on the sign, and span 0.30 eV, or 19% of r²SCAN+rVV10's value. RPBE, without dispersion, has the same sign as r²SCAN+rVV10."}, {"quantity": "segregation energy to the sixth atomic layer", "definition": "As for the value before, at this site.", "eV": {"r²SCAN+rVV10": -0.28, "HSE06-D3(BJ)": -0.29, "rev-vdW-DF2": -0.27, "RPBE": -0.27}, "agreement": "The slab's 3 methods with dispersion agree on the sign, and span 0.02 eV, or 7% of r²SCAN+rVV10's value. RPBE, without dispersion, has the same sign as r²SCAN+rVV10."}], "notes": ["HSE06-D3(BJ)'s values are less sure, since the program warned of the state “Te in the top atomic layer”, the state “Te in the second atomic layer”, the state “Te in the third atomic layer (between the dimer rows)”, the state “Te in the third atomic layer (under a dimer row)”, the state “Te in the fourth atomic layer (between the dimer rows)”, the state “Te in the fourth atomic layer (under a dimer row)”, the state “Te in the sixth atomic layer” and the state “Te in the ninth atomic layer” (dispersion reference change, gap may close).", "In HSE06-D3(BJ) the total moment of the state “Te in the ninth atomic layer” doesn't fit the number of electrons, since levels are partly filled over the k-points. A state with a gap may lie lower in that method."], "states": {"about": "All of these are r²SCAN+rVV10's, unless a key names another method. An atom's number is its place in the cell, and a bonded neighbour is any atom within about 1.3 times the sum of the covalent radii, which at a saddle can be a mere contact. Bader's charges are left out where their basins were doubtful, and on a slab with covalent bonds between like atoms, where their signs can mislead. Löwdin's are on another scale, and are too positive by the electrons that their orbitals miss, as their mean shows. Atoms' moments are Hirshfeld's. A slab's gap and edges are those of the whole thin slab at its k-points, surface states and underside included, so they aren't the material's own. Those points omit Γ, so they can overstate even the slab's gap, and serve only to compare states. The dipole is the whole cell's, and is positive where its positive end is on top.", "each": [{"state": "Te in the top atomic layer", "formula": "Si₁₁₁H₁₆Te", "forms_relaxed_by_dft": 2, "bonded_neighbours_Å": {"Te6": "Si12 2.62, Si13 2.62, Si8 2.74"}, "loewdin_charges_e": {"Te6": 0.22, "mean of all atoms": 0.04}, "gap_eV": {"r²SCAN+rVV10": 0.66, "HSE06-D3(BJ)": 1.03}, "band_edges_from_the_vacuum_eV": {"r²SCAN+rVV10": {"highest_filled": -5.36, "lowest_empty": -4.71}, "HSE06-D3(BJ)": {"highest_filled": -5.56, "lowest_empty": -4.52}}, "dipole_e_Å": -0.17, "positions_Å": "Te6 5.85 5.85 24.77; Si8 7.79 7.78 24.85; Si12 6.99 4.07 23.23; Si13 4.07 6.99 23.23"}, {"state": "Te in the second atomic layer", "formula": "Si₁₁₁H₁₆Te", "forms_relaxed_by_dft": 3, "bonded_neighbours_Å": {"Te12": "Si22 2.59, Si20 2.64, Si6 2.68, Si4 2.69"}, "loewdin_charges_e": {"Te12": 0.45, "mean of all atoms": 0.04}, "moments_muB": {"cell": 0.0, "Si8": -0.53, "Si5": 0.52}, "gap_eV": {"r²SCAN+rVV10": 0.5, "HSE06-D3(BJ)": 0.77}, "band_edges_from_the_vacuum_eV": {"r²SCAN+rVV10": {"highest_filled": -5.24, "lowest_empty": -4.74}, "HSE06-D3(BJ)": {"highest_filled": -5.34, "lowest_empty": -4.57}}, "dipole_e_Å": -0.29, "positions_Å": "Si4 8.73 3.10 24.97; Si6 5.74 6.00 24.97; Te12 6.84 4.15 23.38; Si20 5.29 2.59 21.92; Si22 8.25 5.54 21.71"}, {"state": "Te in the third atomic layer (between the dimer rows)", "formula": "Si₁₁₁H₁₆Te", "forms_relaxed_by_dft": 3, "bonded_neighbours_Å": {"Te20": "Si27 2.65, Si26 2.65, Si12 2.69, Si9 2.69"}, "loewdin_charges_e": {"Te20": 0.4, "mean of all atoms": 0.04}, "moments_muB": {"cell": 0.0, "Si1": -0.31, "Si5": 0.27}, "gap_eV": {"r²SCAN+rVV10": 0.24, "HSE06-D3(BJ)": 0.35}, "band_edges_from_the_vacuum_eV": {"r²SCAN+rVV10": {"highest_filled": -4.86, "lowest_empty": -4.62}, "HSE06-D3(BJ)": {"highest_filled": -4.84, "lowest_empty": -4.48}}, "dipole_e_Å": -0.36, "positions_Å": "Si9 3.63 1.20 23.48; Si12 7.23 4.24 23.47; Te20 5.43 2.71 22.17; Si26 6.92 1.24 20.55; Si27 3.96 4.20 20.56"}, {"state": "Te in the third atomic layer (under a dimer row)", "formula": "Si₁₁₁H₁₆Te", "forms_relaxed_by_dft": 3, "bonded_neighbours_Å": {"Te22": "Si30 2.56, Si28 2.56, Si12 2.64, Si14 2.64"}, "loewdin_charges_e": {"Te22": 0.44, "mean of all atoms": 0.04}, "moments_muB": {"cell": 0.0, "Si6": -0.51, "Si5": 0.51}, "gap_eV": {"r²SCAN+rVV10": 0.48, "HSE06-D3(BJ)": 0.74}, "band_edges_from_the_vacuum_eV": {"r²SCAN+rVV10": {"highest_filled": -5.25, "lowest_empty": -4.77}, "HSE06-D3(BJ)": {"highest_filled": -5.38, "lowest_empty": -4.63}}, "dipole_e_Å": -0.42, "positions_Å": "Si12 6.86 4.03 23.54; Si14 9.44 6.84 23.54; Te22 8.15 5.44 21.72; Si28 9.65 3.92 20.30; Si30 6.66 6.95 20.30"}, {"state": "Te in the fourth atomic layer (between the dimer rows)", "formula": "Si₁₁₁H₁₆Te", "forms_relaxed_by_dft": 3, "bonded_neighbours_Å": {"Te27": "Si35 2.66, Si21 2.67, Si20 2.67, Si38 2.68"}, "loewdin_charges_e": {"Te27": 0.37, "mean of all atoms": 0.04}, "gap_eV": {"r²SCAN+rVV10": 0.13, "HSE06-D3(BJ)": 0.17}, "band_edges_from_the_vacuum_eV": {"r²SCAN+rVV10": {"highest_filled": -4.7, "lowest_empty": -4.57}, "HSE06-D3(BJ)": {"highest_filled": -4.6, "lowest_empty": -4.43}}, "dipole_e_Å": -0.37, "positions_Å": "Si20 5.57 2.52 22.28; Si21 2.52 5.57 22.28; Te27 4.09 4.09 20.71; Si35 2.61 2.61 19.07; Si38 5.57 5.57 19.03"}, {"state": "Te in the fourth atomic layer (under a dimer row)", "formula": "Si₁₁₁H₁₆Te", "forms_relaxed_by_dft": 3, "bonded_neighbours_Å": {"Te30": "Si40 2.53, Si38 2.53, Si22 3.08, Si24 3.08"}, "loewdin_charges_e": {"Te30": 0.1, "mean of all atoms": 0.04}, "gap_eV": {"r²SCAN+rVV10": 0.44, "HSE06-D3(BJ)": 0.66}, "band_edges_from_the_vacuum_eV": {"r²SCAN+rVV10": {"highest_filled": -4.91, "lowest_empty": -4.47}, "HSE06-D3(BJ)": {"highest_filled": -4.98, "lowest_empty": -4.32}}, "dipole_e_Å": -0.3, "positions_Å": "Si22 8.61 5.00 22.32; Si24 5.00 8.61 22.32; Te30 6.80 6.80 20.60; Si38 5.35 5.35 19.12; Si40 8.24 8.24 19.12"}, {"state": "Te in the sixth atomic layer", "formula": "Si₁₁₁H₁₆Te", "forms_relaxed_by_dft": 3, "bonded_neighbours_Å": {"Te44": "Si52 2.63, Si38 2.63, Si36 2.64, Si54 2.67"}, "loewdin_charges_e": {"Te44": 0.38, "mean of all atoms": 0.04}, "gap_eV": {"r²SCAN+rVV10": 0.07, "HSE06-D3(BJ)": 0.11}, "band_edges_from_the_vacuum_eV": {"HSE06-D3(BJ)": {"highest_filled": -4.71, "lowest_empty": -4.6}}, "dipole_e_Å": -0.51, "positions_Å": "Si36 8.26 2.52 19.40; Si38 5.27 5.56 19.39; Te44 6.76 4.04 17.84; Si52 5.26 2.53 16.31; Si54 8.33 5.62 16.37"}, {"state": "Te in the ninth atomic layer", "formula": "Si₁₁₁H₁₆Te", "forms_relaxed_by_dft": 3, "bonded_neighbours_Å": {"Te70": "Si59 2.63, Si77 2.65, Si76 2.65, Si62 2.67"}, "loewdin_charges_e": {"Te70": 0.35, "mean of all atoms": 0.04}, "moments_muB": {"cell": 1.0}, "gap_eV": {"r²SCAN+rVV10": 0.0, "HSE06-D3(BJ)": 0.0}, "dipole_e_Å": -0.69, "positions_Å": "Si59 3.93 3.93 15.27; Si62 6.98 6.98 15.35; Te70 5.46 5.46 13.77; Si76 6.98 3.90 12.26; Si77 3.90 6.98 12.26"}]}, "notes_on_the_results": {"doubts": ["As DFT relaxed the state “Te in the top atomic layer”, Te6–Si22 and Te6–Si24 parted.", "As DFT relaxed the state “Te in the third atomic layer (under a dimer row)”, Si5–Te22 and Si6–Te22 parted.", "As DFT relaxed the state “Te in the fourth atomic layer (under a dimer row)”, Si4–Si22 and Si7–Si24 formed.", "The slab is bonded otherwise in the state “Te in the fourth atomic layer (under a dimer row)” than in “Te in the ninth atomic layer” (Si2–Si24 and Si5–Si22 formed), so the energy between them includes that rebuilding."]}, "run_times": ["r²SCAN+rVV10 relaxation in our DFT code, with the learned potential PET-MAD choosing the steps, 35 runs (128 atoms): 73 to 1,824 s each on 16 vCPUs (AMD EPYC, Intel Xeon).", "r²SCAN+rVV10 single point in our DFT code, with a search for lower electronic states, 35 runs (128 atoms): 169 to 1,376 s each on 16 vCPUs (AMD EPYC, AMD EPYC 9755, Intel Xeon, Intel Xeon Platinum 8488C).", "rev-vdW-DF2 single point in our DFT code, with a search for lower electronic states, 8 runs (128 atoms): 145 to 581 s each on 16 vCPUs (AMD EPYC 9755, Intel Xeon).", "RPBE single point in our DFT code, with a search for lower electronic states, 8 runs (128 atoms): 123 to 477 s each on 16 vCPUs (AMD EPYC, AMD EPYC 9755, Intel Xeon).", "HSE06-D3(BJ) single point in our DFT code, with a search for lower electronic states, 8 runs (128 atoms): 19 to 29 s each on one H100."]}